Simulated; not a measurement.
{"material": "amorphous La₃₉Al₃₅Hf₂₆ oxynitride with 50% N", "family": "amorphous high-κ oxides", "design": {"base": "Hf", "second": "Al", "second_percent": 35, "third": "La", "third_percent": 39, "fourth": null, "fourth_percent": 0, "nitrogen": 50}, "nominal_atomic_percent": {"Al": 15.19, "Hf": 11.28, "La": 16.93, "N": 28.3, "O": 28.3}, "method": "One cell of this glass, which learned potentials quenched from the melt and DFT then relaxed. One cell's values scatter about the glass's. Springs kept the hot anions from pairing. So fast a quench leaves more disorder than a real glass has, and the composition may really crystallise or unmix. VASP then calculated the cells in r²SCAN+rVV10 at one k-point, without spin. A cell counts as relaxed if no force is over 0.15 eV/Å. A learned potential proposes how the ions follow a strain or a field, and directions in which it slides are pinned. That can leave one cell's modulus a fifth too high. The moduli are Voigt's averages, an upper bound. Neighbours are counted within 1.32 times the cation's usual distance to its three nearest anions, and their means are over the cations. The mean bond length averages each kind of bond's median. The formation energy is from the elements' crystals and molecules, whose runs had their own cutoff and k-meshes, with no correction. The electrons' responses are plain r²SCAN's. The spectrum is of independent electrons on a finer mesh, with the empty bands raised by HSE06's shift. Tauc's line is fitted where α is 30,000 to 200,000 per cm, and no gap is given where it ends well below the cells' lowest transitions. The index is at 633 nm, from ε∞ in a finite field, with that spectrum's dispersion.", "check_against_measurements": {"summary": "Against measurements on dense films and bulk glasses of oxides and oxynitrides, this method's mean error, and its root-mean-square error in a change, were: density 1% low and 5% (45 cases); Young's modulus 18% low and 21% (29 cases); index 1% high and 3% (34 cases); dielectric constant κ 3% low and 37% (76 cases); Tauc gap 13% low and 23% (31 cases, and 1 with no value). Over amorphous materials of all sorts, they were 1% high and 2% for 50 bond lengths, and 1% high and 13% for 53 coordination numbers. No formation energy or thermal conductivity was compared.", "properties": {"density": {"bar": "met", "least_change_taken_as_resolved": "12%"}, "Young's modulus": {"bar": "missed, with an error in a change of 21% (23% among films), against a bar of 11% and 64% for predicting no change", "least_change_taken_as_resolved": "26%"}, "refractive index": {"bar": "missed, with an error in a change of 4.1% among films, against a bar of 3.5% and 19% for predicting no change", "least_change_taken_as_resolved": "7%"}, "dielectric constant κ": {"bar": "missed, with an error in a change of 37% (45% among films), against a bar of 15% and 90% for predicting no change", "least_change_taken_as_resolved": "57%"}, "Tauc gap": {"bar": "missed, with an error in a change of 23%, against a bar of 9% and 39% for predicting no change", "least_change_taken_as_resolved": "26%"}, "mean bond length": {"bar": "missed, with an error in a change of 2.7% among films, against a bar of 2% and 22% for predicting no change", "least_change_taken_as_resolved": "4%"}, "mean coordination number": {"bar": "missed, with an error in a change of 13% (15% among films), against a bar of 10% and 69% for predicting no change", "least_change_taken_as_resolved": "17%"}}}, "known_limit": "In the comparison with measurements, five of nine films with much La or Zr had a calculated κ of 1.6 to 1.8 times the measured one, though two of LaLuO₃ had a third too little. So a rise in κ that comes from adding either may not be real.", "atoms_in_the_cell": {"Al": 15, "Hf": 11, "La": 17, "N": 28, "O": 28}, "density_g_per_cm3": 6.342, "youngs_modulus_gpa": 103.584, "mean_coordination": 5.163, "mean_bond_length_angstrom": 2.241, "formation_energy_ev_per_atom": -2.495, "static_dielectric_constant": 20.258, "refractive_index": 2.261, "tauc_gap_ev": 3.533, "bulk_modulus_gpa": 88.333, "shear_modulus_gpa": 39.701, "electronic_dielectric_constant": 4.844, "hse06_gap_between_levels_at_gamma_ev": 3.161, "failures": [], "structure_from_the_learned_potential": {"cubic_cell_side_angstrom": 11.373, "positions_angstrom": {"Al": [[9.5, 10.189, 3.251], [6.448, 6.454, 5.509], [0.903, 8.63, 4.656], [5.364, 5.383, 10.806], [7.973, 0.631, 4.349], [3.688, 8.687, 6.486], [0.457, 5.741, 3.214], [6.848, 5.265, 8.714], [4.364, 6.278, 7.145], [10.278, 2.206, 0.128], [6.728, 4.833, 2.35], [8.318, 1.857, 1.718], [1.63, 10.761, 2.999], [8.516, 10.791, 0.594], [10.387, 8.59, 10.228]], "Hf": [[10.163, 2.987, 3.94], [0.622, 8.616, 7.681], [2.502, 1.285, 0.396], [6.285, 0.262, 7.222], [9.054, 8.963, 6.454], [2.811, 7.563, 10.029], [4.222, 3.425, 8.509], [2.286, 2.969, 3.728], [9.224, 6.853, 3.737], [9.842, 4.771, 1.338], [3.631, 0.953, 5.675]], "La": [[1.099, 5.279, 6.161], [0.615, 8.38, 1.483], [5.056, 1.586, 2.553], [6.216, 1.543, 10.507], [6.099, 8.911, 9.161], [2.175, 4.78, 0.501], [6.141, 3.421, 5.307], [0.958, 2.583, 8.849], [10.591, 5.71, 9.359], [9.213, 11.239, 9.102], [6.167, 9.37, 4.624], [3.153, 11.135, 8.87], [9.033, 3.058, 7.333], [0.344, 0.347, 5.961], [3.991, 9.674, 1.204], [7.495, 7.705, 0.788], [4.01, 6.706, 3.264]], "N": [[10.994, 9.396, 5.966], [2.286, 0.565, 4.255], [8.01, 7.514, 5.346], [0.198, 5.782, 1.386], [4.509, 0.622, 0.559], [3.716, 7.734, 8.112], [3.228, 2.161, 9.743], [5.829, 3.962, 9.68], [1.92, 10.869, 1.18], [2.082, 5.074, 3.757], [8.277, 5.872, 2.064], [4.817, 7.49, 5.547], [10.196, 4.941, 3.847], [7.537, 10.039, 7.364], [4.103, 2.676, 4.539], [8.631, 2.17, 5.038], [0.796, 8.08, 9.862], [7.23, 9.862, 11.015], [8.282, 0.112, 2.505], [6.047, 5.451, 7.059], [4.386, 10.449, 6.475], [6.883, 2.968, 2.045], [10.002, 2.695, 1.934], [8.698, 1.188, 11.312], [11.245, 7.361, 3.863], [6.117, 5.355, 4.037], [2.765, 2.688, 1.8], [2.183, 8.978, 3.306]], "O": [[11.29, 6.747, 7.322], [5.048, 2.101, 7.185], [0.49, 1.712, 10.961], [6.48, 6.568, 9.992], [5.53, 5.557, 1.175], [11.2, 10.552, 3.325], [6.266, 0.556, 4.931], [2.751, 7.434, 0.785], [9.907, 8.918, 8.491], [3.722, 5.716, 10.291], [9.499, 7.245, 10.91], [3.905, 9.232, 10.307], [7.585, 1.419, 8.299], [0.515, 2.671, 4.829], [9.045, 8.629, 2.562], [8.523, 4.977, 8.467], [5.467, 11.253, 8.983], [1.189, 4.637, 9.873], [9.934, 3.857, 10.882], [2.287, 1.424, 7.032], [11.104, 4.009, 7.468], [10.042, 9.989, 11.268], [5.582, 8.512, 2.653], [3.261, 4.849, 7.317], [1.989, 8.222, 6.078], [10.461, 1.282, 7.854], [8.665, 10.397, 4.855], [1.147, 10.538, 8.018]]}}, "structure_relaxed_by_dft": {"cubic_cell_side_angstrom": 11.34, "positions_angstrom": {"Al": [[9.464, 10.158, 3.263], [6.402, 6.416, 5.522], [0.87, 8.61, 4.618], [5.381, 5.326, 10.794], [7.956, 0.631, 4.346], [3.644, 8.67, 6.432], [0.433, 5.73, 3.174], [6.84, 5.26, 8.707], [4.281, 6.265, 7.118], [10.268, 2.206, 0.104], [6.701, 4.792, 2.353], [8.313, 1.848, 1.691], [1.614, 10.751, 2.982], [8.522, 10.754, 0.602], [10.346, 8.553, 10.214]], "Hf": [[10.126, 2.985, 3.905], [0.658, 8.578, 7.655], [2.533, 1.293, 0.387], [6.279, 0.254, 7.198], [9.059, 8.898, 6.472], [2.793, 7.472, 9.993], [4.227, 3.486, 8.533], [2.288, 2.952, 3.725], [9.149, 6.821, 3.729], [9.794, 4.778, 1.281], [3.63, 0.948, 5.679]], "La": [[1.063, 5.301, 6.095], [0.585, 8.336, 1.464], [5.079, 1.575, 2.572], [6.208, 1.543, 10.48], [6.09, 8.898, 9.155], [2.196, 4.773, 0.528], [6.116, 3.408, 5.358], [0.991, 2.613, 8.812], [10.579, 5.721, 9.312], [9.218, 11.215, 9.069], [6.185, 9.327, 4.626], [3.146, 11.078, 8.863], [9.023, 3.08, 7.301], [0.336, 0.363, 5.94], [3.965, 9.652, 1.207], [7.433, 7.689, 0.818], [3.992, 6.659, 3.248]], "N": [[10.97, 9.384, 5.941], [2.278, 0.589, 4.244], [7.956, 7.488, 5.36], [0.186, 5.759, 1.348], [4.524, 0.614, 0.576], [3.56, 7.717, 8.056], [3.262, 2.171, 9.741], [5.891, 3.921, 9.675], [1.92, 10.854, 1.164], [2.057, 5.057, 3.704], [8.229, 5.846, 2.066], [4.785, 7.454, 5.546], [10.169, 4.94, 3.838], [7.525, 9.995, 7.356], [4.112, 2.676, 4.535], [8.606, 2.187, 5.021], [0.785, 8.022, 9.831], [7.242, 9.818, 10.98], [8.279, 0.124, 2.5], [5.966, 5.439, 7.089], [4.372, 10.415, 6.461], [6.872, 2.948, 1.996], [9.982, 2.708, 1.895], [8.702, 1.17, 11.261], [11.182, 7.36, 3.793], [6.106, 5.319, 4.047], [2.792, 2.687, 1.802], [2.167, 8.972, 3.283]], "O": [[11.16, 6.774, 7.232], [5.012, 2.11, 7.206], [0.524, 1.731, 10.923], [6.468, 6.548, 10.0], [5.471, 5.511, 1.201], [11.158, 10.554, 3.315], [6.252, 0.557, 4.94], [2.747, 7.33, 0.779], [9.886, 8.895, 8.491], [3.763, 5.618, 10.18], [9.482, 7.197, 10.921], [3.887, 9.146, 10.29], [7.583, 1.419, 8.23], [0.503, 2.685, 4.815], [8.954, 8.603, 2.599], [8.508, 5.025, 8.393], [5.461, 11.202, 8.962], [1.235, 4.691, 9.841], [9.905, 3.84, 10.799], [2.27, 1.408, 7.02], [11.09, 4.03, 7.453], [10.044, 9.938, 11.279], [5.569, 8.472, 2.634], [3.195, 4.817, 7.263], [1.961, 8.178, 6.005], [10.456, 1.316, 7.84], [8.63, 10.36, 4.861], [1.139, 10.506, 7.997]]}}, "run_times": ["melt and quench on the learned potential PET-MAD-S 1.6 (with VASP's single points, to correct its pressure), 6 runs (99 to 104 atoms): 5,980 to 8,807 s each on 4 vCPUs (AMD EPYC).", "r²SCAN+rVV10 relaxation in VASP, 6 runs (99 to 104 atoms): 341 to 3,956 s each on 16 vCPUs (AMD EPYC).", "r²SCAN response to a field in VASP, 4 runs (99 atoms): 1,277 to 3,489 s each on 16 vCPUs (AMD EPYC, Intel Xeon).", "r²SCAN response to a field in VASP (again, by damped steps, as the Born charges had missed their sum rule) (99 atoms): 2,570 s on 16 vCPUs (Intel Xeon).", "r²SCAN+rVV10 force constants in VASP, 4 runs (99 atoms): 501 to 1,259 s each on 16 vCPUs (AMD EPYC, Intel Xeon).", "r²SCAN+rVV10 elastic constants in VASP, 6 runs (99 to 104 atoms): 834 to 2,186 s each on 16 vCPUs (AMD EPYC, Intel Xeon).", "HSE06 levels in VASP, 4 runs (99 atoms): 334 to 456 s each on 16 vCPUs (AMD EPYC, Intel Xeon).", "r²SCAN optical spectrum in VASP, 4 runs (99 atoms): 825 to 1,096 s each on 16 vCPUs (AMD EPYC, Intel Xeon)."]}